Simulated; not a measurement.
{"formula": "LaYBr6", "space_group": "C2/m", "property": "relaxed structure and formation energy", "method": {"name": "r²SCAN+rVV10", "program": "dft", "known_error": "On layered crystals in our tests, it missed measured formation enthalpies by 0.08 eV per atom and volumes by 1.9% on average. Its competing phases and elements may have used any of our builds. Put on one zero, their energies agreed within 0.13 meV per atom in nine of ten, but about one magnetic run in fifty ended in another state."}, "notes": ["A learned potential took the relaxation's first steps, and DFT finished it. No distortion of lower symmetry was looked for, except any that an order of spins or orbitals brings, so the crystal may be unstable against one.", "The hull is built from a list of measured and predicted phases of these elements, in the same method. Most of those were relaxed by a learned potential and then loosely by DFT, which in a few left the potential's cell as it was.", "In our tests the cohesive energies of 22 transition metals missed by 0.4 eV per atom on average, and a compound carries its elements' errors in proportion.", "A label such as Br1 counts that element's sites, in the structure's order.", "Our list of phases has no other structure of this formula, so none was compared.", "The gap of a halide in r²SCAN+rVV10 is typically 25 to 35% too narrow, by our tests."], "values": {"formation_energy_eV_per_atom": -2.135, "energy_above_hull_meV_per_atom": 81, "cohesive_energy_eV_per_atom": 4.32, "band_gap_eV": 3.82, "gap_is_direct": false, "least_direct_gap_eV": 3.94, "density_g_per_cm3": 4.16, "volume_Å3_per_atom": 35.31, "magnetic_order": "none", "dimensions_of_bonding": 2, "is_polar": false, "nearest_neighbours_Å": {"Y–Br": 2.78, "La–Br": 2.92}, "neighbours": {"La": "6 Br (2 at 2.92 and 4 at 2.95 Å) [LaBr₆ octahedron, angles 82 to 98°]", "Y": "6 Br (2 at 2.78 and 4 at 2.80 Å) [YBr₆ octahedron]", "Br1": "1 Y at 2.78 Å and 1 La at 2.92 Å", "Br2": "1 Y at 2.80 Å and 1 La at 2.95 Å"}, "lowest_mixture_of_other_formulas": [{"formula": "LaBr3", "space_group": "P6_3/m", "share_of_atoms": 0.5, "formation_energy_eV_per_atom": -2.301, "structure_is_from": "the Materials Project"}, {"formula": "YBr3", "space_group": "C2/m", "share_of_atoms": 0.5, "formation_energy_eV_per_atom": -2.13, "structure_is_from": "the Materials Project"}], "energy_above_that_mixture_meV_per_atom": 81}, "structure": {"cell": {"a": 7.118, "b": 11.678, "c": 7.094, "beta": 106.62}, "sites": [["La", "2a", 0, 0, 0], ["Y", "2d", 0, 0.5, 0.5], ["Br", "4i", 0.2484, 0, 0.7364], ["Br", "8j", 0.2327, 0.3343, 0.7423]], "relaxed_in": "r²SCAN+rVV10", "before_relaxation": {"source": "a calculated one from the Alexandria database", "space_group": "C2/m", "cell": {"a": 7.18, "b": 13.052, "c": 7.172, "beta": 106.34}, "sites": [["La", "2a", 0, 0, 0], ["Y", "2d", 0, 0.5, 0.5], ["Br", "4i", 0.2517, 0, 0.7412], ["Br", "8j", 0.2364, 0.3517, 0.7405]]}}, "notes_on_the_results": {"notes": ["Through its 6 Br, La shares edges with 2 Y, and corners with 2 Y. Through its 6 Br, Y shares edges with 2 La, and corners with 2 La.", "The strongest bonds, judged by their lengths, form layers, and the shortest contact between those is Br–Br at 3.91 Å.", "The formation energy is relative to double hcp La, hcp Y (ferromagnetic in r²SCAN+rVV10, unlike the real metal; the moments lower that metal by about 40 meV per Y atom) and solid Br₂.", "No moments survive from a start with parallel spins.", "The band gap is indirect, from a point near k = (0.6, 0, −0.61) to the zone-boundary point k = (0, 1, 0). The least direct gap lies at the zone-boundary point k = (0, 1, 0). Here k is in the reciprocal axes of the conventional cell."]}, "run_times": {"relaxation_and_ground_state": ["The learned potential PET-MAD, first guess at the structure, which DFT may not use (8 atoms): 19 s on 4 vCPUs (Intel Xeon).", "r²SCAN+rVV10 single point (8 atoms, 30 k-points, spin-polarised): 13 s on 4 vCPUs (Intel Xeon).", "r²SCAN+rVV10 relaxation (8 atoms, 30 k-points, 7 steps): 14 s on 4 vCPUs (Intel Xeon).", "r²SCAN+rVV10 relaxation (8 atoms, 160 k-points, 4 steps): 24 s on 16 vCPUs (Intel Xeon).", "r²SCAN+rVV10 single point with band energies (8 atoms, 32 k-points, bands at 79 k-points): 9 s on 16 vCPUs (Intel Xeon).", "r²SCAN+rVV10 single point with band energies, 2 runs (8 atoms, 32 k-points): 9 s (bands at 17 k-points) and 18 s (bands at 54 k-points) on 4 vCPUs (Intel Xeon).", "Together these used 14 vCPU-minutes."]}}